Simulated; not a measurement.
{"formula": "MnFe15", "space_group": "Pm-3m", "property": "magnetic moments under pressure", "method": {"name": "r²SCAN, from cells of slightly less and more volume with the shape and atoms relaxed, at 0 K", "program": "dft", "known_error": "In our tests of r²SCAN on three strongly magnetic metals, the net moment's fall with pressure was within 12% of the measured one in two of them, but three times too small in YFe₂, and in 29 crystals whose d ln m/d ln V was 1 or more, another meta-GGA found no magnetic order in half, and typically differed by a factor of two in the rest."}, "notes": ["The remaining notes are on the crystal's structure and ground state.", "r²SCAN puts the magnetic metals Cr, Fe and Co too low in energy beside many of their compounds, so one that has been made can seem unstable, most of all where that element is among its competing phases.", "r²SCAN can give a metal moments that are too large, or that the real one lacks, and can choose the wrong order."], "structure": {"cell": {"a": 5.732}, "sites": [["Mn", "1a", 0, 0, 0], ["Fe", "1b", 0.5, 0.5, 0.5], ["Fe", "3c", 0, 0.5, 0.5], ["Fe", "3d", 0.5, 0, 0], ["Fe", "8g", 0.2528, 0.2528, 0.2528]], "relaxed_in": "r²SCAN", "starting_structure": "a guess, made by putting other elements into another crystal's structure, and relaxing or resizing it with learned potentials"}, "values": {"log_moment_slope_with_log_volume": 0.74, "hydrostatic_bulk_modulus_GPa": 157}, "ground_state": {"method": "r²SCAN", "program": "dft", "energy_above_hull_meV_per_atom": 25, "magnetic_order": "ferrimagnetic"}, "notes_on_the_results": {"notes": ["With 2% less and more volume (steps of 0.02 in ln V), and the shape and atoms relaxed, in the same magnetic order, the pressure changes by +3.29 and −3.00 GPa, which is a bulk modulus of 157 GPa.", "The integral of the spin density's size, which is 2.93 μB per atom, changes by −1.50% when squeezed and by +1.44% when stretched, so d ln m/d ln V is 0.74. The net moment changes by −0.326 and +0.309 μB per formula unit."]}, "run_times": {"this_property": ["r²SCAN relaxation in a fixed cell, 3 runs (16 atoms, 500 k-points, spin-polarised): from 18 s (1 step) to 27 s (3 steps) on 16 vCPUs (AMD EPYC), summing to 72 s."]}}